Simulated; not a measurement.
{"formula": "Y6SnAs2S3", "space_group": "C2/m", "property": "optical response and colour of a metal", "method": {"name": "r²SCAN", "program": "dft", "known_error": "In our tests on 21 metals, its reflectance near 633 nm missed the measured one by 4 percentage points in the median, but by 19 to 28 in copper, TiN and AuAl₂, and in an earlier test by 38 in VN."}, "notes": ["The spectrum is that of independent particles, without local fields or spin–orbit coupling. The free electrons' damping isn't calculated, but taken as 0.1 eV. The transitions between bands are smeared by 0.1 eV, and their lifetimes, which would smooth peaks and dips, are left out.", "A reflectance is a flat surface's at normal incidence, and the colour is that of its mirror reflection in daylight. They and ε are means over polarisations. The film is free-standing and has that mean ε, and the sunlight is AM1.5G. The sphere is far smaller than the wavelength, and a value for a range is a mean over photon energy. The dip is the lowest clear local minimum from 390 to 750 nm, and its place is only rough.", "The lowest plasmon is taken as the first energy at which ε₁ rises through zero with an ε₂ under 2, or under 5 if that zero is sharp. The strongest peak of energy loss can lie far higher. Over 8 eV ε₁ often grazes zero, so the plasmon can be many eV wide, and another zero could have counted. Its energy hasn't been tested against measurement."], "structure": {"cell": {"a": 17.739, "b": 4.071, "c": 8.148, "beta": 102.83}, "sites": [["Y", "4i", 0.168, 0, 0.5826], ["Y", "4i", 0.1706, 0, 0.0873], ["Y", "4i", 0.5002, 0, 0.2625], ["Sn", "2a", 0, 0, 0], ["As", "4i", 0.3325, 0, 0.6648], ["S", "2c", 0, 0, 0.5], ["S", "4i", 0.3327, 0, 0.1682]], "relaxed_in": "r²SCAN", "starting_structure": "a calculated one from the Alexandria database"}, "values": {"unscreened_plasma_energy_of_free_electrons_eV": 3.89, "least_unscreened_plasma_energy_over_polarisations_eV": 3.82, "polarisation_of_plasmon_and_onset": "none, as they are those of the mean ε", "lowest_plasmon_eV": 16.5, "interband_onset_eV": null, "reflectance_percent": {"450 nm": 30, "550 nm": 28, "633 nm": 30, "650 nm": 30}, "permittivity_at_633_nm": {"ε1": 4.1, "ε2": 7.0}, "dip_in_reflectance": {"wavelength_nm": 550, "reflectance_percent": 28}, "interband_ε2": {"0.5 eV": 13, "0.75 eV": 6.9, "1 eV": 4.7, "1.25 eV": 4.8, "1.5 eV": 5.7, "2 eV": 6.7, "3 eV": 7.4, "5 eV": 7.1}, "colour_CIELAB": {"L*": 60, "a*": 2, "b*": -3, "C*": 4}, "sunlight_absorbed_by_an_opaque_piece_percent": 61, "daylight_through_a_10_nm_film_percent": 52, "width_of_hyperbolic_range_eV": 0.0, "absorption_of_a_small_sphere_in_water_um2_per_um3": {"400 to 700 nm": 15, "700 to 1350 nm": 15}, "mean_interband_ε2_from_800_to_2500_nm": 6.4}, "ground_state": {"method": "r²SCAN", "program": "dft", "energy_above_hull_meV_per_atom": 44, "magnetic_order": "none"}, "notes_on_the_results": {"notes": ["The free electrons' plasma energy is 3.89 eV (4.0 at 27° from a, 3.9 along b and 3.8 at 14° from c). The mean ε₁ first rises through zero at 1.27 eV, but with an ε₂ of 5.6 that is too damped to count as a plasmon. The lowest zero that is sharp, or has little loss, is the plasmon at 16.50 eV.", "Up to 8 eV, the mean ε₂ of the transitions between bands has a local peak of 7.9 at 3.2 eV. It is already over 1 at 0.3 eV, the lowest energy that is looked at, so no onset is given. A clear window, in which it stays under 1 just above the plasmon, is looked for only where the plasmon lies under 5 eV.", "At 633 nm, depending on the polarisation, the reflectance runs from 29 to 31%, a contrast of 2 points.", "Between 0.5 and 5 eV, a small sphere of it in water absorbs with its most prominent peak at 1.16 eV, where its cross-section for each volume is 23 μm² per μm³ and ε is −3.1 + 4.1i for the polarisation that absorbs most. By 5 eV that cross-section has risen further, to 40. The sphere's plasmon needs ε₁ near −3.5 and a small ε₂.", "From 6.49 eV to 7.34 eV, ε₁ is negative for one polarisation and positive for another, and that is the widest of several such stretches. But to count as hyperbolic it has to be larger in size than ε₂ in both, and no such range is 0.05 eV wide. Within that stretch it comes nearest at 7.03 eV, where ε is −0.86 + 6.6i along b and 0.93 + 6.9i at 38° from c."]}, "run_times": {"this_property": ["r²SCAN single point with independent-particle optics (12 atoms, 240 k-points, 120-point k-mesh for the optics, 176 bands, k·p interpolation between the k-points): 59 s on 16 vCPUs (AMD EPYC)."]}}